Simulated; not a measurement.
{"formula": "LaYNi4In2", "space_group": "Pmm2", "property": "optical response and colour of a metal", "method": {"name": "r²SCAN", "program": "dft", "known_error": "In our tests on 21 metals, its reflectance near 633 nm missed the measured one by 4 percentage points in the median, but by 19 to 28 in copper, TiN and AuAl₂, and in an earlier test by 38 in VN."}, "notes": ["The spectrum is that of independent particles, without local fields or spin–orbit coupling. The free electrons' damping isn't calculated, but taken as 0.1 eV. The transitions between bands are smeared by 0.1 eV, and their lifetimes, which would smooth peaks and dips, are left out.", "A reflectance is a flat surface's at normal incidence, and the colour is that of its mirror reflection in daylight. They and ε are means over polarisations. The film is free-standing and has that mean ε, and the sunlight is AM1.5G. The sphere is far smaller than the wavelength, and a value for a range is a mean over photon energy.", "r²SCAN misplaces the f levels of La, so the transitions from or to them are unreliable.", "The lowest plasmon is taken as the first energy at which ε₁ rises through zero with an ε₂ under 2, or under 5 if that zero is sharp. The strongest peak of energy loss can lie far higher. Over 8 eV ε₁ often grazes zero, so the plasmon can be many eV wide, and another zero could have counted. Its energy hasn't been tested against measurement."], "structure": {"cell": {"a": 4.034, "b": 5.179, "c": 7.069}, "sites": [["La", "1a", 0, 0, 0], ["Y", "1b", 0, 0.5, 0.4674], ["Ni", "1a", 0, 0, 0.6242], ["Ni", "1b", 0, 0.5, 0.8476], ["Ni", "2h", 0.5, 0.2597, 0.728], ["In", "1c", 0.5, 0, 0.3945], ["In", "1d", 0.5, 0.5, 0.0886]], "relaxed_in": "r²SCAN", "starting_structure": "a calculated one from the Open Quantum Materials Database"}, "values": {"unscreened_plasma_energy_of_free_electrons_eV": 3.59, "least_unscreened_plasma_energy_over_polarisations_eV": 3.2, "polarisation_of_plasmon_and_onset": "along a", "lowest_plasmon_eV": 12.23, "interband_onset_eV": null, "reflectance_percent": {"450 nm": 53, "550 nm": 55, "633 nm": 54, "650 nm": 55}, "permittivity_at_633_nm": {"ε1": -2.0, "ε2": 17}, "interband_ε2": {"0.5 eV": 75, "0.75 eV": 61, "1 eV": 38, "1.25 eV": 32, "1.5 eV": 25, "2 eV": 17, "3 eV": 12, "5 eV": 6.6}, "plasmonic_quality_−ε1/ε2_at_633_nm": 0.12, "colour_CIELAB": {"L*": 79, "a*": -2, "b*": 1, "C*": 2}, "sunlight_absorbed_by_an_opaque_piece_percent": 39, "daylight_through_a_10_nm_film_percent": 25, "width_of_hyperbolic_range_eV": 0.0, "absorption_of_a_small_sphere_in_water_um2_per_um3": {"400 to 700 nm": 17, "700 to 1350 nm": 5.2}, "mean_interband_ε2_from_800_to_2500_nm": 44}, "ground_state": {"method": "r²SCAN", "program": "dft", "energy_above_hull_meV_per_atom": 16, "magnetic_order": "none"}, "notes_on_the_results": {"notes": ["The free electrons' plasma energy is 3.59 eV (4.1 along a, 3.4 along b and 3.2 along c). The plasmon is given for light polarised along a, where the crystal conducts best. With the transitions between bands, the lowest plasmon lies at 12.23 eV, where that polarisation's ε₁ rises through zero and ε₂, with the free electrons' part, is 0.88.", "For light polarised along a, the ε₂ of the transitions between bands is already over 1 at 0.3 eV, the lowest energy that is looked at, so no onset is given. A clear window, in which it stays under 1 just above the plasmon, is looked for only where the plasmon lies under 5 eV.", "At 633 nm, by axis, ε is −4.2 + 15i along a, −4.9 + 18i along b and 3.3 + 17i along c. Depending on the polarisation, it reflects 56% along a, 58% along b and 48% along c, a contrast of 10 points.", "The absorption of a small sphere of it in water has no strong, clear peak between 0.5 and 5 eV, but rises to 81 μm² per μm³ by 5 eV. The sphere's plasmon needs ε₁ near −3.5 and a small ε₂.", "From 1.83 eV to 2.34 eV, ε₁ is negative for one polarisation and positive for another, and that is the widest of several such stretches. But to count as hyperbolic it has to be larger in size than ε₂ in both, and no such range is 0.05 eV wide. Within that stretch it comes nearest at 2.03 eV, where ε is −3.7 + 15i along a, −3.8 + 18i along b and 4.6 + 18i along c."]}, "run_times": {"this_property": ["r²SCAN single point with independent-particle optics (8 atoms, 384 k-points, 192-point k-mesh for the optics, 143 bands, k·p interpolation between the k-points): 3.5 min on 4 vCPUs (AMD EPYC)."]}}